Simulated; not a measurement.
{"formula": "Cs2PtAs2S6", "space_group": "P-3", "property": "effective masses", "method": {"name": "r²SCAN+rVV10 without spin–orbit coupling or phonons, as the bare bands' conductivity masses, averaged over each edge's carriers at 300 K", "program": "The DFT code and BoltzTraP2 26.3.1"}, "notes": ["A carrier's mass is the harmonic mean over directions.", "The distance to the next band is the least at one k-point, among the states within 0.1 eV of the edge.", "Spin–orbit coupling on its heavy atoms can change the masses markedly."], "caution": "Some of these results are doubtful; see the notes after them.", "structure": {"cell": {"a": 6.574, "c": 7.727}, "sites": [["Cs", "2d", "1/3", "2/3", 0.4107], ["Pt", "1a", 0, 0, 0], ["As", "2d", "1/3", "2/3", 0.9558], ["S", "6g", 0.1285, 0.3265, 0.8066]], "relaxed_in": "r²SCAN+rVV10", "starting_structure": "a calculated one, made by putting other elements into a structure from the Materials Project or the Crystallography Open Database and relaxing it with the learned potential PET-OMat"}, "values": {"electron_mass_mₑ": 0.92, "electron_masses_by_direction_mₑ": {"in the ab plane": 0.68, "along c": 3.1}, "electron_density_of_states_mass_mₑ": 2.3, "effective_density_of_conduction_states_at_300_K_per_cm3": 8.7e+19, "conduction_bottom_at": "M", "distance_to_the_next_conduction_band_eV": 0.95, "hole_mass_mₑ": 1.6, "hole_masses_by_direction_mₑ": {"in the ab plane": 1.1, "along c": 14}, "hole_density_of_states_mass_mₑ": 2.1, "effective_density_of_valence_states_at_300_K_per_cm3": 7.5e+19, "valence_top_at": "A", "distance_to_the_next_valence_band_eV": 0.45}, "ground_state": {"method": "r²SCAN+rVV10", "program": "dft", "energy_above_hull_meV_per_atom": 17, "magnetic_order": "none"}, "notes_on_the_results": {"notes": ["The gap of these bands, 0.91 eV, is well under HSE06's with spin–orbit coupling, 1.62, so their edges may be other states than the real ones, or have other shapes.", "The remaining notes are on the crystal's structure and ground state.", "At its size, the gap in r²SCAN+rVV10 is typically 20 to 40% too narrow, by our tests, and can be under half the real one."], "on_the_method": {"known_error": "These bands' gap is far from HSE06's, which our tests don't cover, and a light band's mass can then be off by a factor of two or more."}}, "run_times": {"this_property": ["r²SCAN+rVV10 single point with band energies, 5 runs (11 atoms, 81 k-points): from 9 s (bands at 38 k-points) to 27 s (bands at 320 k-points) on 16 vCPUs (Intel Xeon), summing to 97 s.", "BoltzTraP2, band interpolation and Boltzmann transport (11 atoms, 2 bands, 532 irreducible k-points): 4 s on 4 vCPUs (Intel Xeon).", "Together these used 26 vCPU-minutes."]}}